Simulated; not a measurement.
{"formula": "La2Cu2O5", "space_group": "Pbam", "property": "surface energy and band edges", "of": {"face": "(1 1 0)", "termination": "half a plane of O, with La at 0.27 Å beneath it as cut"}, "method": {"name": "r²SCAN on a slab, with HSE06 for the band edges that are marked so", "program": "dft", "known_error": "Magnets with a gap are untested, and on ten faces of other crystals ionisation energies were on average 0.8 eV too low in r²SCAN and 0.4 eV off in HSE06, and up to 1.7 and 1.1 too low."}, "notes": ["The slab was started in the crystal's magnetic order, and no other was tried at the face.", "The band edges are the crystal's own, and leave out the face's states in the gap.", "The moments are sizes, for each element's outermost atoms, however deep those lie. Each is within a sphere whose radius is about 0.4 of its atom's shortest bond, so a change in that bond at the face changes the value by that alone.", "The cut leaves half of one plane on each side, and a face that ends in a whole plane can have very different values.", "The cut breaks 30.4 La–O (2.64 to 2.91 Å) and 8.7 Cu–O (1.96 to 2.26 Å) bonds per nm², for the two new faces together.", "The slab's atoms weren't shaken in DFT, so any distortion that orders the orbitals at the face may have been missed. In our tests with a U on six faces whose ions have a choice of orbitals, shaking lowered two surface energies, by 12 and 23%.", "The slab is bare and stoichiometric. A learned potential (PET-OMat) chose its cut and starting positions, from which r²SCAN relaxed it, with its middle held. A reconstruction may have been missed.", "The remaining notes are on the crystal's structure and ground state.", "r²SCAN can choose the wrong magnetic order, or give one to a crystal that really has none."], "caution": "Some of these results are doubtful; see the notes after them.", "values": {"surface_energy_J_per_m2": 1.24, "ionisation_energy_eV": 3.92, "electron_affinity_eV": 3.05, "ionisation_energy_hse06_eV": 4.61, "electron_affinity_hse06_eV": 1.54, "gap_at_face_eV": 0.31, "filled_surface_states_above_valence_top_eV": 0.14, "empty_surface_states_below_conduction_bottom_eV": 0.43, "tensile_surface_stress_averaged_over_directions_N_per_m": -0.9, "outer_atoms_move_out_from_slab_middle_A": {"O": {"least": -0.42, "greatest": -0.14}}, "moment_within_spheres_of_topmost_atoms_μB": {"Cu": 0.46}, "their_moment_within_spheres_in_the_crystal_μB": {"Cu": 0.51}}, "structure": {"cell": {"a": 5.472, "b": 10.504, "c": 3.883}, "sites": [["La", "4g", 0.193, 0.1382, 0], ["Cu", "4h", 0.2056, 0.3945, 0.5], ["O", "2b", 0, 0, 0.5], ["O", "4g", 0.2135, 0.3964, 0], ["O", "4h", 0.0768, 0.7113, 0.5]], "relaxed_in": "r²SCAN", "starting_structure": "a measured one from the Crystallography Open Database", "slab": {"atoms": 180, "thickness_A": 24.3, "surface_cell": {"a": 7.77, "b": 11.84, "gamma": 90.0}}}, "ground_state": {"method": "r²SCAN", "program": "dft", "energy_above_hull_meV_per_atom": 13, "magnetic_order": "antiferromagnetic"}, "notes_on_the_results": {"notes": ["HSE06 changes the step in potential across the face by 0.4 eV, far more than usual, so its band edges are less sure.", "Another cut of this face, which the learned potential puts about as low or lower, wasn't calculated to the end or failed a check.", "The remaining notes are on the crystal's structure and ground state.", "Without a U, the gap in r²SCAN of a compound with moments on an open d shell can be several times too narrow."]}, "run_times": {"this_property": ["The learned potential PET-OMat, first guess at the structure, which DFT may not use (36 atoms): 10 s on 4 vCPUs (AMD EPYC).", "The learned potential PET-OMat, screening and relaxations of candidate slabs, 6 runs: from 4 s (at most 96 atoms) to 6.8 min (at most 200 atoms, 8 faces) on 16 vCPUs (AMD EPYC), summing to 19 min.", "r²SCAN relaxation in a fixed cell, 5 runs (spin-polarised, cell with vacuum): from 2.8 min (36 atoms, 15 k-points, 7 steps) to 1.8 h (108 atoms, 20 k-points, 3 steps) on 16 vCPUs (AMD EPYC), summing to 3.7 h.", "r²SCAN relaxation in a fixed cell, 4 runs (spin-polarised, cell with vacuum): from 44 min (144 atoms, 4 k-points, 10 steps) to 7.7 h (180 atoms, 20 k-points, 6 steps) on 32 vCPUs (AMD EPYC), summing to 14 h.", "r²SCAN single point, 10 runs (spin-polarised): from 28 s (36 atoms, 9 k-points, cell with vacuum) to 11 min (108 atoms, 12 k-points, cell with vacuum) on 16 vCPUs, summing to 46 min.", "r²SCAN single point, 5 runs (spin-polarised, cell with vacuum): from 11 min (108 atoms, 35 k-points) to 2.4 h (216 atoms, 9 k-points) on 32 vCPUs, summing to 3.8 h.", "r²SCAN single point with band energies, 2 runs (spin-polarised): 37 s (36 atoms, 54 k-points, bands at 1 k-point) and 10 min (72 atoms, 24 k-points, bands at 22 k-points, cell with vacuum) on 16 vCPUs.", "r²SCAN single point with band energies (36 atoms, 16 k-points, bands at 1 k-point, spin-polarised): 38 s on 4 vCPUs (AMD EPYC).", "r²SCAN single point with band energies, 2 runs (bands at 14 k-points, spin-polarised, cell with vacuum): 33 min (180 atoms, 12 k-points) and 1.8 h (216 atoms, 9 k-points) on 32 vCPUs.", "HSE06 single point with band energies (36 atoms, 16 k-points, bands at 6 k-points, spin-polarised): 6.0 min on 32 vCPUs (AMD EPYC).", "HSE06 single point (36 atoms, 9 k-points, spin-polarised, cell with vacuum): 2.3 h on 16 vCPUs (AMD EPYC).", "HSE06 single point (108 atoms, 6 k-points, spin-polarised, cell with vacuum): 4.7 h on 32 vCPUs (AMD EPYC).", "HSE06 single point, with its SCF unconverged (108 atoms, 6 k-points, spin-polarised, cell with vacuum): 46 min on 32 vCPUs (Intel Xeon).", "HSE06 single point, out of memory (108 atoms, 6 k-points, spin-polarised, cell with vacuum): 55 s on 16 vCPUs (AMD EPYC).", "Together these used 929 vCPU-hours.", "These runs were for 4 cuts of its faces together."]}}